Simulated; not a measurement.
{"formula": "NaCuHfSe3", "space_group": "Pnma", "property": "electric field gradients and quadrupole couplings", "method": {"name": "r²SCAN", "program": "dft", "known_error": "In our tests on 74 crystals, 83 quadrupole couplings of various elements lay typically 10% from the measured ones, and within 25% four times in five, though small ones can be far off."}, "notes": ["The gradients are for atoms at rest. Vzz is the tensor's principal value of largest size. A coupling is the size of eQVzz/h, for the isotope's tabulated quadrupole moment Q (Stone, IAEA, INDC(NDS)-0833, 2021). A site's number counts its element's sites in the structure's order.", "Spin–orbit coupling is left out, which can move the gradients at and beside Hf. In our tests it moved some heavy elements' by next to nothing, and Bi's in Bi₂Se₃ by over half.", "The remaining notes are on the crystal's structure and ground state.", "r²SCAN puts Cu's and Ag's filled d levels too high, so such a compound's gap is typically 0.6 to 1.1 eV too narrow, and can close."], "caution": "Some of these results are doubtful; see the notes after them.", "values": {"sites": {"Na": {"Vzz_1e21_V_per_m2": 0.43, "asymmetry": 0.06, "isotope": "23Na", "quadrupole_coupling_size_MHz": 1.09, "highest_NQR_line_MHz": 0.545}, "Cu": {"Vzz_1e21_V_per_m2": 1.98, "asymmetry": 0.19, "Vzz_axis": "at 26° to its shortest bond (to Se)", "isotope": "63Cu", "quadrupole_coupling_size_MHz": 10.5, "highest_NQR_line_MHz": 5.3}, "Hf": {"Vzz_1e21_V_per_m2": -6.93, "asymmetry": 0.43, "isotope": "177Hf", "quadrupole_coupling_size_MHz": 565, "highest_NQR_line_MHz": 119}, "Se1": {"Vzz_1e21_V_per_m2": -2.76, "asymmetry": 0.46}, "Se2": {"Vzz_1e21_V_per_m2": 8.17, "asymmetry": 0.37}, "Se3": {"Vzz_1e21_V_per_m2": -9.49, "asymmetry": 0.92}}}, "structure": {"cell": {"a": 13.584, "b": 3.828, "c": 10.272}, "sites": [["Na", "4c", 0.2273, 0.25, 0.0441], ["Cu", "4c", 0.4928, 0.25, 0.5897], ["Hf", "4c", 0.0097, 0.25, 0.3222], ["Se", "4c", 0.1025, 0.25, 0.5636], ["Se", "4c", 0.3641, 0.25, 0.7529], ["Se", "4c", 0.3951, 0.25, 0.3803]], "relaxed_in": "r²SCAN", "starting_structure": "a measured one from the Crystallography Open Database"}, "ground_state": {"method": "r²SCAN", "program": "dft", "energy_above_hull_meV_per_atom": 0, "magnetic_order": "none"}, "notes_on_the_results": {"notes": ["By Löwdin's projections, Cu's d orbitals hold 9.78 electrons, and dxy + dx²−y² − (dxz + dyz)/2 − dz² is +0.03, with z along the axis of Vzz. These counts move charge from anions to cations, so they compare only between sites with like neighbours, and to about 0.03 electron. A positive imbalance makes Vzz more positive, but uneven p orbitals, which aren't counted, often outweigh it.", "Where the asymmetry is near 1, Vzz's sign and axis say little."]}, "run_times": {"this_property": ["r²SCAN single point with electric field gradients (24 atoms, 84 k-points): 26 s on 16 vCPUs (AMD EPYC).", "r²SCAN single point (24 atoms, 84 k-points): 41 s on 16 vCPUs (Intel Xeon).", "Together these used 18 vCPU-minutes."]}}